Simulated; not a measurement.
{"formula": "RbNaCeBr6", "space_group": "P-31c", "property": "orbital make-up of the electronic states", "method": {"name": "r²SCAN+rVV10, with Löwdin's projections of the states", "program": "our DFT code", "known_error": "In our tests on 61 crystals, our DFT code and VASP agreed within 0.05 eV on a centre and 1 point on a share nine times in ten, but another choice of orbitals often changes a share by 10 to 60% of itself, and typically moves a centre by 0.1 eV, or by 0.3 for an early metal's d and 0.7 for a metal's p."}, "notes": ["Our DFT code projects the states on free atoms' orbitals, made orthogonal by Löwdin's method, and our own script averages over energy, so counts and shares are approximate.", "A shell's centre is the mean energy of the middle 80% of its filled states, over all its element's atoms, and its marks are the means around their 10% and 90% points. Its count includes its share of the bonds, so a formally empty shell has one too.", "Energies are from the valence-band top, and states are counted down to −12 eV, or −17 for Rb 4p, Ce 5d and Br 4p. A shell may have gaps between its marks, so its centre is a mean and needn't be a level. Weight in a distant band can pull a mark far out, and the centre too.", "The shares of the highest filled and the lowest empty state are means over any states that are degenerate with them. Those within 0.3 eV can differ, since a flatter band nearby can outweigh that state.", "The rest of the states lies in shells that aren't named, such as most elements' outer s, or in no orbital, as between the atoms. Most metals' empty p shells aren't projected on, so their neighbours' counts and shares take in part of that weight.", "The d shell of Ce is wide enough to take in part of the neighbours' states, so its weight in the filled states can be too high.", "These states are calculated without spin–orbit coupling, which would split Br 4p, Ce 4f and Rb 4p.", "The remaining notes are on the crystal's structure and ground state.", "r²SCAN leaves the 4f electron of trivalent Ce at the Fermi level, which can make an insulator a metal. A partly filled 4f shell has several states in r²SCAN, and a calculation can end in one that is up to 0.1 eV per atom above the lowest.", "The gap of a halide in r²SCAN+rVV10 is typically 25 to 35% too narrow, by our tests."], "caution": "The crystal's structure or ground state is in some doubt; see the notes after the results.", "values": {"filled_shells": {"Rb 4p": {"electrons_per_atom": 6.0, "centre_eV": -8.69, "lower_mark_eV": -8.7, "upper_mark_eV": -8.7}, "Ce 5d": {"electrons_per_atom": 2.0, "centre_eV": null, "lower_mark_eV": null, "upper_mark_eV": -1.0}, "Ce 4f": {"electrons_per_atom": 1.0, "centre_eV": -0.52, "lower_mark_eV": -0.9, "upper_mark_eV": -0.3}, "Br 4p": {"electrons_per_atom": 5.4, "centre_eV": -0.86, "lower_mark_eV": -1.8, "upper_mark_eV": -0.1}}, "shares_within_0.3_eV_of_the_valence_band_top_percent": {"Br 4p": 97, "Ce 4f": 2, "the rest": 1}, "shares_within_0.3_eV_of_the_conduction_band_bottom_percent": {"Ce 4f": 97, "Br 4p": 3}, "shares_of_the_highest_filled_state_percent": {"Br 4p": 99, "Ce 4f": 1, "the rest": 1}, "shares_of_the_lowest_empty_state_percent": {"Ce 4f": 100}}, "structure": {"cell": {"a": 7.46, "c": 14.003}, "sites": [["Rb", "2b", 0, 0, 0], ["Na", "2c", "1/3", "2/3", 0.25], ["Ce", "2d", "2/3", "1/3", 0.25], ["Br", "12i", 0.0145, 0.3819, 0.6335]], "relaxed_in": "r²SCAN+rVV10", "starting_structure": "a calculated one from the Alexandria database"}, "ground_state": {"method": "r²SCAN+rVV10", "program": "our DFT code", "energy_above_hull_meV_per_atom": 30, "magnetic_order": "none"}, "notes_on_the_results": {"notes": ["Part of Ce 5d lies far down, among the s bands, which pull its lower mark down to −13.1 eV, and can pull its centre too, which comes out at −2.72 eV, so neither is given as a value.", "The highest energy at which Rb 4p holds most of the states is −8.67 eV, and the next band begins 6.70 eV above that.", "The remaining notes are on the crystal's structure and ground state.", "Its Ce comes out tetravalent, with no moment, which is doubtful in a compound without N, O, F or Cl: in our tests Ce was trivalent in all 30 such compounds that had a gap and a measured structure, though most of their formulas ask for that. So the real crystal, if it exists, may have moments on Ce, and then a narrower gap or none, whatever the method's usual error."]}, "run_times": {"this_property": ["Our DFT code, r²SCAN+rVV10 single point with density of states (18 atoms, 48 k-points, 324-point k-mesh for the density of states): 54 s on 16 vCPUs (Intel Xeon)."]}}